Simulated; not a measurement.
{"formula": "MnAgZn4", "space_group": "P4/mmm", "property": "magnetocrystalline anisotropy and orbital moments", "method": {"name": "r²SCAN with spin–orbit coupling, in the projected form, by second variation, summed by tetrahedra", "program": "dft", "known_error": "On 20 ferromagnetic metals in our tests, given their measured structures and orders, it had the measured easy direction for 16 and the anisotropy constant within a factor of two for 10, but another order can reverse its sign. r²SCAN has no unique form for spins that can tilt. On 60 random magnets with small cells, in the DFT code but with smearing, older PAW data and coarser k-meshes, the spin–orbit part in its multicollinear form, which we trust less, differed from the projected form's by a median of 21%, and had the other sign for 6. In the projected form, second variation came within 10% of self-consistent runs for 56 of the 58 of those that had both."}, "notes": ["The anisotropy is for 0 K, and includes the dipolar energy. We haven't tested the orbital moments against measurements.", "An element's sites are numbered as they come in the structure.", "The remaining notes are on the crystal's structure and ground state.", "r²SCAN can give a metal moments that are too large, or that the real one lacks, and can choose the wrong order."], "caution": "The crystal's structure or ground state is in some doubt; see the notes after the results.", "values": {"anisotropy_constant_MJ_per_m3": -0.42, "anisotropy_energy_meV_per_magnetic_atom": -0.23, "easy_plane_at_right_angles_to": "c", "direction_is_clear_of_the_k_point_error": true, "orbital_moments_μB": {"spins along c": {"Mn": 0.007}, "spins along a": {"Mn": 0.008}}}, "structure": {"cell": {"a": 2.838, "c": 10.904}, "sites": [["Mn", "1a", 0, 0, 0], ["Ag", "1d", 0.5, 0.5, 0.5], ["Zn", "2g", 0, 0, 0.3231], ["Zn", "2h", 0.5, 0.5, 0.165]], "relaxed_in": "r²SCAN", "starting_structure": "a calculated one from the Alexandria database"}, "ground_state": {"method": "r²SCAN", "program": "dft", "energy_above_hull_meV_per_atom": 36, "magnetic_order": "antiferromagnetic", "kind_of_order_is_decided_in_this_method": false}, "notes_on_the_results": {"notes": ["In the calculated order, spins are parallel out to 10.23 Å, and opposed in all of the Mn–Mn pairs at 10.90 Å and in all at 11.27 Å. The real crystal's pattern can be another.", "Spin–orbit coupling is added to the collinear state by second variation. In r²SCAN the spin moments within atomic spheres are Mn ±3.84, Zn2 ±0.05 μB.", "The spins lie in the plane at right angles to c. Along c they cost 0.232 meV per magnetic atom more, so K = −0.42 MJ/m³.", "In meV per magnetic atom, the energy along a less that along c is made of +0.006 from spin–orbit coupling in second variation with smearing, +0.001 from removing the smearing and −0.239 from the dipolar fields between the atoms (without a sample's shape). Half the change in each element's spin–orbit energy is Mn −0.024, Ag +0.019, Zn +0.013. That splits what two elements cause together equally between them, and would add up to the first part if second order were exact.", "Orbital moments are means over a site's atoms, projected on orthogonalised (Löwdin) atomic orbitals, in second variation, and positive where parallel to the atom's spin.", "The dipolar part is summed over the spin density of the run without spin–orbit coupling. It leaves out each atom's field on itself, taking an atom to be all the points that lie nearest to it.", "In its projected form, r²SCAN sees the spin density only along the direction that is being tested, so a tilt of the spins away from that direction has no exchange field.", "The finest k-mesh has 1,936 points. The directions' energies are summed on it by tetrahedra, which have no smearing but converge more slowly with the k-mesh. The density, the spin and orbital moments and the elements' shares have a Gaussian smearing of 0.1 eV. The PAW data and the cutoff, of 528 eV, are the defaults of the DFT code.", "The remaining notes are on the crystal's structure and ground state.", "The magnetic order is undecided, since the lowest states are too close to rank with confidence."]}, "run_times": {"this_property": ["r²SCAN single point (12 atoms, 242 k-points, spin-polarised): 34 s on 4 vCPUs (Intel Xeon).", "NumPy and SciPy, dipolar sum over the spin density: 8 s on 4 vCPUs (Intel Xeon).", "r²SCAN single point with force-theorem magnetic anisotropy, continued from the converged state, 2 runs (12 atoms, 242 k-points, spin-polarised): 86 s and 4.7 min (1,936-point k-mesh for the non-self-consistent bands) on 4 vCPUs (Intel Xeon).", "Together these used 27 vCPU-minutes."]}}